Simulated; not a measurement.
{"formula": "HoCoO3", "space_group": "Pnma", "property": "band gap under pressure", "method": {"name": "r²SCAN+U (U = 2.3 eV on Co), from cells of slightly less and more volume with the shape and atoms relaxed, at 0 K", "program": "our DFT code", "known_error": "In our tests of r²SCAN on nine mostly stiff crystals without moments, the gap's dE/d ln V was on average 1.0 eV from the measured one and its dE/dP 7 meV per GPa, though a soft crystal's error per GPa can be many times that; none of those tests used our PAW files with 4f in the core."}, "notes": ["With 4f held in the core, the band edges are those of the other electrons, and the real crystal may have a 4f level between them.", "The remaining notes are on the crystal's structure and ground state.", "Ho is calculated as trivalent, with its 4f electrons held in the core, so their moment and levels are left out. Its PAW file is pslibrary's, regenerated with an added f projector that was set by agreement with VASP.", "In a compound of low-spin Fe, Co or Ni without moments, the gap in r²SCAN+U can be too wide as well as too narrow."], "caution": "Some of these results are doubtful; see the notes after them.", "structure": {"cell": {"a": 5.403, "b": 7.334, "c": 5.105}, "sites": [["Ho", "4c", 0.0714, 0.25, 0.4805], ["Co", "4a", 0, 0, 0], ["O", "4c", 0.4725, 0.25, 0.6], ["O", "8d", 0.1991, 0.5503, 0.6935]], "relaxed_in": "r²SCAN+U (U = 2.3 eV on Co)", "starting_structure": "a measured one from the Crystallography Open Database"}, "values": {"gap_slope_with_pressure_meV_per_GPa": 5.1, "gap_slope_with_log_volume_eV": -1.14, "least_direct_gap_slope_with_log_volume_eV": -0.72, "hydrostatic_bulk_modulus_GPa": 227}, "ground_state": {"method": "r²SCAN+U", "program": "our DFT code", "energy_above_hull_meV_per_atom": 0, "band_gap_eV": 1.94, "magnetic_order_without_4f_moments": "none"}, "notes_on_the_results": {"notes": ["With 2% less and more volume (steps of 0.02 in ln V), and the shape and atoms relaxed, the pressure changes by +4.73 and −4.33 GPa, which is a bulk modulus of 227 GPa. Each 1% of volume changes a by 0.33%, b by 0.32% and c by 0.35%.", "The r²SCAN+U gap changes by +20 meV when squeezed and by −25 meV when stretched, so dE/d ln V is −1.14 eV and dE/dP is 5.1 meV per GPa.", "The least direct gap changes by +14 meV when squeezed and by −15 meV when stretched, so its dE/d ln V is −0.72 eV and its dE/dP is 3.2 meV per GPa.", "A slope of under 1 eV in the volume is within the method's error, so even its sign is unsure.", "The remaining notes are on the crystal's structure and ground state.", "Learned potentials relaxed some other structures of this formula and put them higher, and DFT didn't calculate them, so one may still be lower."]}, "run_times": {"this_property": ["Our DFT code, r²SCAN+U relaxation in a fixed cell, 6 runs (20 atoms, 200 k-points): from 10 s (2 steps) to 35 s (4 steps) on 16 vCPUs, summing to 2.0 min.", "Our DFT code, r²SCAN+U single point with band energies, 3 runs (20 atoms, 200 k-points, bands at 44 k-points): 22 to 41 s each on 16 vCPUs (Intel Xeon), summing to 1.7 min.", "Together these used 60 vCPU-minutes."]}}